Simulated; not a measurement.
{"formula": "Gd2ReO5", "space_group": "P4/n", "property": "magnetic ordering temperature, exchange couplings and magnons", "method": {"name": "r²SCAN fit to collinear orders' energies, with a classical Monte Carlo", "program": "The DFT code and UppASD 6.0.2", "known_error": "Our tests had too few crystals with such spins to give its error."}, "notes": ["The couplings are from the energies of collinear orders, with the relaxed crystal held. 25 runs were made, in cells of up to 64 atoms. The k-meshes have 12 to 24 points.", "The Curie–Weiss temperature is much rougher than an ordering temperature, and can have the wrong sign where couplings compete.", "A coupling's neighbours are the number of such pairs that an atom of its first site has, on average.", "With the same couplings, quantum spins S would have mean-field and Curie–Weiss temperatures (S + 1)/S times as large as these classical ones.", "The model leaves out the spins' dipolar energy, which matters where they order at a few kelvin.", "The values leave out spin–orbit coupling.", "The remaining notes are on the crystal's structure and ground state.", "The gap in r²SCAN is typically 20 to 30% too narrow, by our tests.", "With spin–orbit coupling a gap in r²SCAN is usually too narrow, so it needn't be nearer the real one than the gap without.", "r²SCAN can choose the wrong magnetic order, or give one to a crystal that really has none."], "caution": "Some of these results are doubtful; see the notes after them.", "values": {"neel_temperature_K": 3.7, "mean_field_temperature_K": 7.9, "curie_weiss_temperature_K": -9.5, "model_keeps_the_order": true, "magnon_bandwidth_meV": 0.61, "fastest_magnon_speed_km_per_s": 0.24, "mean_spins_with_what_they_induce_μB": {"Gd": 7.0}, "chief_couplings": [{"pair": "Gd–Gd", "distance_Å": 3.54, "neighbours": 1, "spins": "opposed", "J_meV": -1.24}, {"pair": "Gd–Gd", "distance_Å": 3.8, "neighbours": 1, "spins": "opposed", "J_meV": -0.34}, {"pair": "Gd–Gd", "distance_Å": 3.8, "neighbours": 1, "spins": "opposed", "J_meV": -0.31}, {"pair": "Gd–Gd", "distance_Å": 3.8, "neighbours": 4, "spins": "half opposed", "J_meV": -0.14}, {"pair": "Gd–Gd", "distance_Å": 4.58, "neighbours": 2, "spins": "half opposed", "J_meV": 0.03}, {"pair": "Gd–Gd", "distance_Å": 4.71, "neighbours": 2, "spins": "half opposed", "J_meV": 0.03}, {"pair": "Gd–Gd", "distance_Å": 6.47, "neighbours": 1, "spins": "opposed", "J_meV": -0.05}, {"pair": "Gd–Gd", "distance_Å": 6.67, "neighbours": 1, "spins": "opposed", "J_meV": -0.1}, {"pair": "Gd–Gd", "distance_Å": 6.71, "neighbours": 2, "spins": "half opposed", "J_meV": 0.01}, {"pair": "Gd–Gd", "distance_Å": 6.71, "neighbours": 4, "spins": "25% opposed", "J_meV": 0.0}]}, "structure": {"origin_choice": 2, "cell": {"a": 8.577, "c": 5.712}, "sites": [["Gd", "8g", 0.0998, 0.6085, 0.2495], ["Re", "2c", 0.25, 0.25, 0.1511], ["Re", "2c", 0.25, 0.25, 0.5413], ["O", "2a", 0.25, 0.75, 0], ["O", "2b", 0.25, 0.75, 0.5], ["O", "8g", 0.0497, 0.1592, 0.6027], ["O", "8g", 0.0497, 0.3428, 0.0984]], "relaxed_in": "r²SCAN", "starting_structure": "a measured one from the Crystallography Open Database"}, "ground_state": {"method": "r²SCAN", "program": "dft", "energy_above_hull_meV_per_atom": 0, "magnetic_order": "antiferromagnetic"}, "notes_on_the_results": {"notes": ["They are fitted to E = −Σ J e·e over pairs of unit vectors, so a positive J favours parallel spins. There are 16 couplings, out to 6.7 Å, which take in those of longer bonds. Of the couplings, 4 are too small to tell from none, and taken as none. The fit has no separate term for one bond within that reach, at 6.72 Å, so its coupling is either missing or taken in by others. The fit misses the energies by 0.00 meV per spin, where those energies span 2.3 meV per spin.", "All of one atom's couplings add up to: Gd +2.04 meV. In such a sum each counts as positive where it favours this order. In the model, parallel spins lie 2.2 meV per spin above this order, with the structure held.", "In the model this order is stable against every small turn, so no spiral, canting or other order lies lower.", "The magnons are from linear spin-wave theory without anisotropy. The lowest branch's long waves travel at up to 0.19 km/s. Another branch, with little or no gap, reaches 0.24 km/s, by the same theory in our own scripts. The second is taken as the magnons' speed.", "The remaining notes are on the crystal's structure and ground state.", "The ground state's band edges weren't searched for again with spin–orbit coupling, so its gap with that may be too wide."]}, "run_times": {"this_property": ["r²SCAN single point, 22 runs (spin-polarised): from 14 s (32 atoms, 24 k-points) to 51 s (64 atoms, 18 k-points) on 16 vCPUs (AMD EPYC), summing to 11 min.", "r²SCAN single point, 3 runs (32 atoms, 24 k-points, spin-polarised): 33 to 50 s each on 4 vCPUs (AMD EPYC), summing to 2.2 min.", "UppASD, classical Heisenberg Monte Carlo temperature scan with the model's ground state and spin waves (8 spins and 76 couplings per cell, supercells of some thousands of spins): 30 s on 16 vCPUs (AMD EPYC).", "Together these used 3.2 vCPU-hours."]}}